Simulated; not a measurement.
{"material": "amorphous SiO₂/largely crystalline HfO₂ with an oxide layer of 50% Gd and 50% Ta", "family": "dipole layers between amorphous silica and largely crystalline hafnia", "design": {"dopant": "Gd", "codopant": "Ta", "share": 50}, "added_cations_1e14_per_cm2": {"Gd": 3.63, "Ta": 3.63}, "method": "Learned potentials made this structure. NEP89 quenched the two films, and PET-MAD relaxed them, and then, with every mass set to 25 u, melted the middle of the stack at 5000 K, held it at 3200 K for 4.5 ps, cooled it to 1400 K in 9 ps and then to 100 K, and relaxed it. r²SCAN in VASP at 420 eV (PAW, Γ point, dipole correction) then relaxed it for up to 12 steps, towards 0.12 eV/Å. Atoms tagged 0 stayed where the potentials put them, and those tagged 2 moved as one body. A threshold shift is the vacuum step of a blank, which is the same stack with a layer of HfO₂, less this stack's. The learned potential is poor for open 4f shells, so it melted Y in place of Gd, and only the DFT relaxation tells the two apart. There Gd is trivalent, with its 4f electrons held in the core, so their levels are left out of the gap. Our DFT code has no PAW file of Eu, Gd or Yb with 4f in the core, so VASP calculated these cells. The undoped ones are our DFT code's.", "check_against_measurements": "This method missed its check: for six elements, differences between mean shifts were 0.32 V off, where 0.25 was allowed and predicting no change gives 0.44. That supports a large change's direction, and not its size. The other quantities are unchecked. Measured with Gd alone, in other stacks: about −0.35 V from a cap of unknown dose, though +0.11 V without the gate's silicon overlayer (Caraveo-Frescas et al., Applied Physics Letters, 2012).", "limits": "There is no silicon channel, gate metal or fixed charge, and the layer was put at the interface by hand. The potentials have no explicit long-range electrostatics. PET-MAD's energies favour large dipoles more than r²SCAN's do, so it probably exaggerates differences between layers. The slab's free faces can set its gap. The melt's height is fixed by an assumed volume for each oxide, which the added thickness mostly repeats.", "note": "This is one small glass. Its step scatters from glass to glass by 0.6 to 1.2 V, depending on the layer, so only the mean of many is a prediction. A state's shares are of its weight inside VASP's PAW spheres, and another division would give other shares.", "zero_of_the_shifts": "The blank only adds HfO₂ to HfO₂, which should shift nothing, yet its vacuum step lies 0.26 ± 0.05 V from that of the stack with no layer, for an unknown cause. So the zero of these shifts is unsure by about that much, and those from the blank were mostly more negative than the measured ones. This layer's mean shift is negative from the blank and positive from the stack with no layer, so the calculation doesn't show which way it moves a threshold.", "threshold_shift_of_all_cells_V": {"mean": -0.164, "standard_error": 0.07, "cells": 128, "mean_from_the_stack_with_no_layer": 0.1}, "r2SCAN": {"vacuum_step_hafnia_less_silica_eV": -2.415, "slab_gap_eV": 3.98, "highest_filled_state_shares": {"Si": 0.0, "O": 0.98, "Hf": 0.0, "Ta": 0.0, "Gd": 0.02}, "lowest_empty_state_shares": {"Si": 0.0, "O": 0.15, "Hf": 0.35, "Ta": 0.46, "Gd": 0.05}, "threshold_shift_V": 0.332, "largest_force_left_eV_per_angstrom": 0.071, "dopants": {"Gd": {"effective_coordination_number": 5.01, "oxygen_bond_angstrom": 2.273, "share_of_its_oxygens_on_Si": 0.37, "share_of_its_oxygens_on_Hf": 0.47}, "Ta": {"effective_coordination_number": 4.66, "oxygen_bond_angstrom": 1.929, "share_of_its_oxygens_on_Si": 0.17, "share_of_its_oxygens_on_Hf": 0.61}}, "Si_O_Si_bridges": 42, "oxygens_on_one_Si": 12, "O_O_bonds": 0}, "structure_from_the_learned_potentials": {"cell_angstrom": [10.5, 10.5, 30.0], "elements": "Si Si Si O O Si O Si O O O O O Si O Si O Si O O O Si O O Si O O O O O Si Si Si O Si Si O Si O O O O Si O Si O O O O O Si Si O O O Si Si O O O Si O O Si O O O O O O O O Hf O O O Hf O O O O O O O O O O O Hf Hf O O O O Hf O Hf Hf Hf Hf Hf O O O O Hf O Hf O Hf Hf O O O O Hf O O Hf O Hf Hf Hf O O Hf Hf O Hf Hf O O O O Hf O O O O O O O O O O Ta O O O O O Gd Gd O Gd O O O Gd Ta O Ta Ta O O O O O", "tags": "100000100111101010100010000011111100110000011010001111111110111101101000122212212212222111111221112121211212122211211122211221112212212111221221111111111111111111111111", "positions_angstrom": [[4.654, 5.728, 11.966], [4.351, 6.326, 9.072], [2.448, 8.462, 8.224], [2.838, 4.144, 6.384], [7.627, 9.33, 5.526], [5.653, 1.527, 7.973], [5.132, 0.783, 9.281], [7.677, 0.293, 6.22], [6.146, 0.677, 6.654], [2.938, 2.387, 12.52], [7.704, 4.805, 12.524], [3.925, 6.208, 10.617], [4.164, 9.76, 11.157], [7.079, 5.138, 6.326], [8.689, 7.198, 12.604], [1.261, 4.443, 6.633], [1.918, 3.764, 10.565], [0.442, 7.311, 6.574], [10.015, 9.534, 12.696], [1.574, 8.473, 6.84], [0.241, 3.421, 5.832], [9.214, 2.897, 6.148], [9.567, 8.314, 10.389], [8.537, 1.519, 5.489], [8.112, 7.9, 6.156], [5.745, 7.101, 8.914], [7.882, 7.853, 7.777], [10.353, 6.924, 8.025], [9.825, 3.723, 10.332], [6.818, 1.051, 16.571], [0.15, 7.42, 9.577], [9.601, 2.292, 11.088], [8.902, 8.726, 11.826], [0.495, 6.025, 10.336], [7.291, 6.694, 8.766], [4.309, 4.074, 7.062], [4.9, 4.138, 12.06], [8.261, 3.577, 13.414], [3.362, 9.729, 8.572], [4.557, 2.524, 7.374], [8.149, 4.062, 5.764], [8.451, 0.153, 7.638], [8.473, 1.536, 8.506], [0.544, 1.787, 11.611], [3.792, 0.098, 9.867], [7.405, 5.312, 7.918], [1.444, 8.372, 9.494], [3.285, 7.091, 8.138], [7.002, 2.208, 8.576], [9.685, 7.836, 5.722], [9.885, 10.259, 14.16], [7.569, 6.238, 11.85], [7.851, 6.338, 10.248], [3.694, 6.186, 13.183], [0.154, 6.511, 18.844], [3.302, 3.28, 15.799], [4.408, 2.872, 13.007], [9.035, 1.247, 9.989], [8.267, 3.322, 17.18], [4.376, 4.826, 8.496], [2.037, 2.27, 11.204], [4.014, 8.923, 14.069], [2.669, 1.243, 10.136], [0.67, 4.491, 9.832], [0.984, 4.418, 8.253], [2.683, 0.883, 20.151], [3.126, 4.668, 16.739], [9.368, 2.627, 7.746], [0.231, 2.737, 18.716], [7.318, 6.586, 5.591], [1.026, 5.926, 5.996], [5.529, 4.662, 6.136], [1.627, 9.75, 20.521], [3.956, 6.368, 22.688], [6.443, 1.122, 24.447], [3.956, 9.867, 22.69], [6.545, 2.984, 20.426], [6.485, 6.368, 22.49], [1.238, 6.364, 22.511], [2.619, 8.115, 20.441], [6.442, 4.619, 24.445], [3.643, 1.114, 24.508], [7.741, 4.737, 20.349], [8.883, 8.116, 24.511], [1.197, 4.614, 24.468], [6.443, 8.124, 24.44], [9.212, 2.861, 22.696], [5.618, 2.81, 18.649], [9.27, 8.106, 19.113], [6.31, 9.752, 20.258], [8.095, 10.024, 18.911], [3.085, 3.107, 19.223], [9.563, 4.185, 14.196], [6.485, 9.875, 22.486], [2.494, 6.365, 24.091], [0.65, 9.661, 15.084], [1.454, 6.516, 20.433], [1.628, 6.092, 17.202], [10.33, 1.113, 22.991], [3.926, 1.226, 18.465], [7.736, 9.866, 24.075], [0.023, 8.08, 20.869], [1.239, 9.866, 22.51], [0.163, 1.097, 20.837], [5.168, 4.652, 20.697], [2.494, 2.864, 24.09], [7.215, 3.147, 14.621], [10.327, 4.613, 22.993], [0.467, 4.559, 20.75], [7.735, 6.366, 24.078], [2.494, 9.865, 24.091], [9.212, 9.864, 22.694], [9.587, 8.528, 17.101], [0.3, 9.74, 18.972], [6.487, 2.864, 22.488], [9.566, 1.046, 19.068], [2.634, 5.715, 18.993], [8.218, 2.188, 19.827], [7.735, 2.862, 24.077], [3.643, 8.115, 24.507], [5.074, 4.618, 22.972], [4.362, 4.578, 18.524], [6.565, 6.433, 20.316], [1.24, 2.859, 22.509], [3.958, 2.866, 22.692], [7.979, 9.911, 16.657], [1.461, 2.745, 20.33], [1.679, 6.738, 15.152], [5.073, 8.119, 22.969], [5.075, 1.117, 22.971], [7.931, 6.518, 18.406], [1.199, 8.116, 24.468], [8.881, 4.612, 24.509], [9.809, 0.688, 17.046], [10.328, 8.115, 22.993], [10.484, 5.109, 16.651], [5.383, 6.372, 18.663], [9.893, 1.333, 14.302], [1.199, 1.117, 24.468], [8.885, 1.112, 24.51], [2.319, 0.355, 17.447], [9.213, 6.365, 22.699], [3.642, 4.617, 24.506], [5.609, 1.138, 20.886], [4.177, 3.59, 14.469], [0.925, 9.685, 16.965], [5.372, 1.607, 13.015], [8.539, 2.441, 12.298], [7.764, 8.087, 20.448], [7.731, 6.23, 15.607], [5.319, 8.121, 20.885], [10.29, 2.723, 15.855], [9.31, 4.58, 18.822], [1.852, 2.715, 15.579], [9.711, 6.255, 14.869], [5.083, 10.194, 18.769], [6.013, 6.636, 12.117], [4.332, 2.316, 16.649], [5.543, 10.0, 12.684], [6.486, 6.632, 16.912], [7.453, 9.371, 11.809], [6.625, 2.909, 16.422], [3.475, 7.295, 14.645], [1.874, 8.116, 17.286], [6.63, 8.494, 16.896], [5.818, 4.644, 16.903], [8.49, 9.64, 14.777], [4.726, 6.869, 15.918]]}, "structure_after_r2SCAN": {"cell_angstrom": [10.5, 10.5, 30.0], "elements": "Si Si Si O O Si O Si O O O O O Si O Si O Si O O O Si O O Si O O O O O Si Si Si O Si Si O Si O O O O Si O Si O O O O O Si Si O O O Si Si O O O Si O O Si O O O O O O O O Hf O O O Hf O O O O O O O O O O O Hf Hf O O O O Hf O Hf Hf Hf Hf Hf O O O O Hf O Hf O Hf Hf O O O O Hf O O Hf O Hf Hf Hf O O Hf Hf O Hf Hf O O O O Hf O O O O O O O O O O Ta O O O O O Gd Gd O Gd O O O Gd Ta O Ta Ta O O O O O", "tags": "100000100111101010100010000011111100110000011010001111111110111101101000122212212212222111111221112121211212122211211122211221112212212111221221111111111111111111111111", "positions_angstrom": [[4.734, 5.766, 11.961], [4.351, 6.326, 9.072], [2.448, 8.462, 8.224], [2.838, 4.144, 6.384], [7.627, 9.33, 5.526], [5.653, 1.527, 7.973], [5.165, 0.754, 9.277], [7.677, 0.293, 6.22], [6.146, 0.677, 6.654], [3.014, 2.425, 12.502], [7.799, 4.779, 12.513], [3.96, 6.238, 10.635], [4.168, 9.748, 11.157], [7.079, 5.138, 6.326], [8.794, 7.156, 12.573], [1.261, 4.443, 6.633], [1.956, 3.785, 10.567], [0.442, 7.311, 6.574], [10.232, 9.395, 12.672], [1.574, 8.473, 6.84], [0.241, 3.421, 5.832], [9.214, 2.897, 6.148], [9.586, 8.305, 10.358], [8.537, 1.519, 5.489], [8.112, 7.9, 6.156], [5.745, 7.101, 8.914], [7.882, 7.853, 7.777], [10.353, 6.924, 8.025], [9.867, 3.706, 10.34], [7.176, 0.955, 16.526], [0.171, 7.406, 9.566], [9.668, 2.258, 11.066], [9.02, 8.691, 11.832], [0.512, 6.021, 10.347], [7.291, 6.694, 8.766], [4.309, 4.074, 7.062], [4.969, 4.173, 12.002], [8.394, 3.558, 13.381], [3.362, 9.729, 8.572], [4.557, 2.524, 7.374], [8.149, 4.062, 5.764], [8.451, 0.153, 7.638], [8.473, 1.536, 8.506], [0.619, 1.767, 11.576], [3.817, 0.09, 9.858], [7.405, 5.312, 7.918], [1.464, 8.358, 9.503], [3.285, 7.091, 8.138], [7.002, 2.208, 8.576], [9.685, 7.836, 5.722], [10.17, 10.134, 14.126], [7.658, 6.21, 11.828], [7.894, 6.318, 10.226], [3.855, 6.23, 13.241], [0.539, 6.431, 18.794], [3.58, 3.192, 15.78], [4.511, 2.892, 12.93], [9.065, 1.232, 9.976], [8.577, 3.252, 17.119], [4.376, 4.826, 8.496], [2.104, 2.288, 11.189], [4.166, 8.942, 14.135], [2.736, 1.27, 10.12], [0.698, 4.491, 9.832], [0.984, 4.418, 8.253], [3.067, 0.785, 20.097], [3.423, 4.574, 16.721], [9.368, 2.627, 7.746], [0.665, 2.61, 18.672], [7.318, 6.586, 5.591], [1.026, 5.926, 5.996], [5.529, 4.662, 6.136], [2.023, 9.643, 20.455], [4.422, 6.266, 22.626], [6.909, 1.02, 24.385], [4.422, 9.765, 22.627], [6.949, 2.896, 20.364], [6.951, 6.266, 22.428], [1.704, 6.262, 22.449], [3.001, 8.013, 20.372], [6.908, 4.517, 24.382], [4.11, 1.012, 24.446], [8.109, 4.654, 20.359], [9.349, 8.014, 24.448], [1.664, 4.512, 24.405], [6.909, 8.022, 24.378], [9.678, 2.759, 22.633], [6.003, 2.716, 18.595], [9.655, 7.995, 19.069], [6.711, 9.656, 20.201], [8.49, 9.973, 18.92], [3.483, 3.006, 19.189], [9.744, 4.132, 14.111], [6.951, 9.773, 22.424], [2.961, 6.263, 24.028], [0.979, 9.587, 15.029], [1.842, 6.417, 20.373], [1.915, 5.965, 17.156], [10.796, 1.011, 22.928], [4.28, 1.132, 18.414], [8.202, 9.764, 24.013], [0.433, 7.989, 20.82], [1.706, 9.764, 22.447], [0.565, 0.991, 20.794], [5.572, 4.531, 20.662], [2.96, 2.762, 24.028], [7.395, 3.108, 14.61], [10.793, 4.511, 22.931], [0.891, 4.458, 20.719], [8.202, 6.264, 24.015], [2.96, 9.763, 24.029], [9.678, 9.762, 22.631], [9.961, 8.447, 17.09], [0.695, 9.638, 18.918], [6.953, 2.762, 22.425], [9.97, 0.962, 19.034], [2.991, 5.612, 18.946], [8.661, 2.216, 19.697], [8.201, 2.76, 24.014], [4.109, 8.013, 24.444], [5.54, 4.516, 22.909], [4.709, 4.504, 18.495], [6.97, 6.345, 20.261], [1.706, 2.757, 22.446], [4.424, 2.764, 22.629], [8.332, 9.846, 16.67], [1.864, 2.638, 20.275], [1.887, 6.595, 15.14], [5.539, 8.017, 22.907], [5.541, 1.015, 22.908], [8.289, 6.415, 18.408], [1.665, 8.014, 24.405], [9.348, 4.51, 24.446], [10.154, 0.593, 17.026], [10.794, 8.013, 22.93], [10.783, 5.001, 16.604], [5.726, 6.284, 18.663], [10.127, 1.207, 14.24], [1.665, 1.015, 24.405], [9.351, 1.01, 24.447], [2.71, 0.228, 17.414], [9.679, 6.263, 22.636], [4.108, 4.515, 24.443], [6.081, 1.044, 20.845], [4.359, 3.562, 14.419], [1.292, 9.58, 16.91], [5.487, 1.64, 12.897], [8.636, 2.39, 12.301], [8.164, 8.002, 20.397], [8.036, 6.183, 15.61], [5.739, 8.03, 20.84], [10.55, 2.647, 15.764], [9.652, 4.437, 18.788], [2.148, 2.564, 15.622], [10.007, 6.214, 14.768], [5.46, 10.135, 18.754], [6.114, 6.637, 12.11], [4.66, 2.246, 16.606], [5.633, 10.013, 12.632], [6.776, 6.578, 16.895], [7.606, 9.4, 11.877], [6.901, 2.82, 16.43], [3.679, 7.311, 14.732], [2.284, 8.0, 17.146], [7.016, 8.432, 17.006], [6.11, 4.582, 16.891], [8.83, 9.474, 14.821], [5.054, 6.855, 15.9]]}, "run_times": ["melt and quench of 2 cells with the learned potential PET-MAD, 64 runs (168 atoms): 2,312 to 5,656 s each on 4 vCPUs (AMD EPYC, Intel Xeon).", "r²SCAN relaxation in VASP, 128 runs (168 atoms): 1,260 to 5,704 s each on 16 vCPUs (AMD EPYC, Intel Xeon).", "HSE06 single point in VASP, 4 runs (168 atoms): 2,047 to 4,325 s each on 16 vCPUs (AMD EPYC)."]}